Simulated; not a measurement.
{"formula": "Sc2TeSe2", "space_group": "Immm", "property": "point defect", "of": {"defect": "Te vacancy"}, "method": {"name": "r²SCAN+rVV10 supercell at one k-point, searched from several starting structures in PBEsol, corrected for its size, and set against HSE06's band edges", "program": "VASP 6.6.1, with our DFT code for the band edges and the permittivity, and pydefect 0.10.1 for the correction", "known_error": "Seven anion vacancies' levels were 0.6 eV from measured ones on average; formation energies were 0.5 eV off for Schottky and Frenkel pairs, nearly all in halides, and a like calculation of neutral oxygen vacancies was 0.8 eV off."}, "notes": ["Charges from +2 to 0 were calculated, in a supercell of 50 atoms whose images lie 11.4 Å apart. There, at one mean-value k-point, away from Γ, VASP relaxed six defect structures with PBEsol, and then, with r²SCAN+rVV10, the best at each charge that the defect held. A relaxation stops, often at its first step in the second functional, once it is predicted to gain under 4 meV more in the first or 8 meV in the second, and that gain is counted. One that runs out of steps may have up to 50 meV left. The size correction (after Kumagai and Oba) uses a static permittivity of 17 to 25 by axis.", "The remaining notes are on the crystal's structure and ground state.", "Without spin–orbit coupling, a narrow gap in r²SCAN+rVV10 of a compound of Sb, Te, Hg or Tl can be too wide as well as too narrow.", "With spin–orbit coupling a gap in r²SCAN+rVV10 is usually too narrow, so it needn't be nearer the real one than the gap without."], "caution": "Some of these results are doubtful; see the notes after them.", "structure": {"cell": {"a": 3.96, "b": 5.354, "c": 12.522}, "sites": [["Sc", "4i", 0, 0, 0.1687], ["Te", "2b", 0, 0.5, 0.5], ["Se", "4j", 0.5, 0, 0.3142]], "relaxed_in": "r²SCAN+rVV10", "starting_structure": "a calculated one, made by putting other elements into a structure from the Materials Project or the Crystallography Open Database and relaxing it with the learned potential PET-OMat"}, "values": {"host_band_gap_eV": 1.34, "stable_charges": [2, 1, 0], "further_charges_may_be_stable": true, "transition_levels": [{"charges": "+2/+1", "above_valence_band_eV": 1.27, "below_conduction_band_eV": 0.07, "kind": "shallow donor"}, {"charges": "+1/0", "above_valence_band_eV": 1.32, "below_conduction_band_eV": 0.02, "kind": "shallow donor"}], "formation_energy_with_fermi_level_at_valence_band_top_eV": {"+2": 0.26, "+1": 1.52, "0": 2.85}, "formation_energy_with_fermi_level_in_mid_gap_eV": 1.6, "growth_for_these_energies": {"favours_the_defect": "most", "chemical_potentials_from_elements_at_0_K_eV": {"Te": -1.03}, "in_equilibrium_with": ["the phases into which the crystal would decompose, in its place", "solid Sc₂Se₃ from the Materials Project", "solid Sc₂Te₃ from the Materials Project", "solid Sc₃Se₄ (structure by analogy)"]}, "opposite_growth": {"chemical_potentials_from_elements_at_0_K_eV": {"Te": 0.0}, "in_equilibrium_with": ["the phases into which the crystal would decompose, in its place", "elemental Te"], "adds_to_formation_energy_eV": 1.03}}, "ground_state": {"method": "r²SCAN+rVV10", "program": "our DFT code", "energy_above_hull_meV_per_atom": 33, "magnetic_order": "none"}, "notes_on_the_results": {"notes": ["Aligned by the mean electrostatic potential, HSE06's valence-band top lies 0.16 eV below r²SCAN+rVV10's, and its conduction-band bottom 0.26 eV above r²SCAN+rVV10's, whose gap is 0.91 eV with the supercell's settings. These values leave out spin–orbit coupling, which narrows the ground state's gap by 0.15 eV. Unless it is said below, a deep level stays put while those edges move, so its depth changes by that edge's shift.", "The level (+2/+1) is shallow: no deeper state of its electron was found by a search that began in PBEsol, and a hydrogen-like model with a calculated band mass of 0.57 free-electron masses binds it by roughly 0.073 eV. The level (+1/0) is shallow: no deeper state of its electron was found by a search that began in PBEsol, and a hydrogen-like model with a calculated band mass of 0.57 free-electron masses binds it by roughly 0.018 eV.", "At a charge of +2, its 4 nearest Sc (at first 2.90 Å away) move about 0.3 Å outwards.", "These energies put the crystal 33 meV per atom above its competing phases of other formulas, so it is taken as level with them, which narrows the chemical potentials' range or fixes them.", "No run was made at a negative charge, since the search stops where PBEsol shows no level of the defect's own for more electrons, so such a state isn't ruled out."]}, "run_times": {"this_property": ["Our DFT code, r²SCAN single point, 2 runs (5 atoms): 7 s (72 k-points) and 12 s (320 k-points) on 4 vCPUs (AMD EPYC).", "Our DFT code, r²SCAN single point with band energies, 2 runs (5 atoms, 72 k-points): 8 s (bands at 28 k-points) and 10 s (bands at 78 k-points) on 4 vCPUs (AMD EPYC).", "Our DFT code, HSE06 single point with band energies (5 atoms, 135 k-points, bands at 6 k-points): 76 s on 16 vCPUs (AMD EPYC).", "Our DFT code, r²SCAN single point with band energies (5 atoms, 144 k-points, bands at 4 k-points): 7 s on 4 vCPUs (AMD EPYC).", "Our DFT code, r²SCAN DFPT Γ-point phonons, permittivity and Born charges with their ground state (5 atoms, 135 k-points, further k-points of its own for the field's response): 27 s on 16 vCPUs (AMD EPYC).", "pydefect, finite-size charge corrections, 4 runs: 2 to 3 s each on 4 vCPUs, summing to 9 s.", "Its runs, timed or not, include those on the perfect crystal, and any on an element, but not those behind its hull of competing phases."]}}